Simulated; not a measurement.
{"formula": "HfP2S6", "space_group": "R3", "property": "refractive index and optical absorption", "method": {"name": "r²SCAN+rVV10 by independent particles, moved to HSE06's gap, without excitons, local fields, phonons or spin–orbit coupling", "program": "dft", "known_error": "In our tests on 54 crystals with direct gaps over 1.2 eV, it missed the refractive index measured below the gap by 3% on average, while Abbe numbers were about a quarter too high, and absorption near the edge was often only half the measured."}, "notes": ["Local fields would lower the index and the absorption most for light polarised perpendicular to its layers. In our tests on four layered semiconductors, that index less the one within the layers was 0.2 to 0.6 too high, so a large birefringence may be half the real one, and a small one many times too small or of the wrong sign.", "The onsets share the error of HSE06's gap. In our tests on 150 semiconductors to which it gave 1 to 4 eV, HSE06 missed the measured gap by 0.3 eV on average, and was up to about 1 eV too narrow in ionic ones.", "Coordinates of k are in the reciprocal axes of the conventional cell.", "The remaining notes are on the crystal's structure and ground state.", "The gap in r²SCAN+rVV10 is typically 20 to 30% too narrow, by our tests."], "structure": {"cell": {"a": 6.117, "c": 19.374}, "sites": [["Hf", "3a", 0, 0, 0], ["P", "3a", 0, 0, 0.2765], ["P", "3a", 0, 0, 0.3893], ["S", "9b", -0.001, 0.3611, 0.751], ["S", "9b", 0.0008, 0.636, 0.5816]], "relaxed_in": "r²SCAN+rVV10", "starting_structure": "a calculated one from the Alexandria database"}, "values": {"refractive_index_at_long_wavelengths": 2.49, "electronic_permittivity": 6.21, "refractive_index_at_589_nm": 2.67, "refractive_index_at_589_nm_by_polarisation": {"across c": 2.77, "along c": 2.46}, "birefringence_at_long_wavelengths": 0.256, "birefringence_at_589_nm": 0.317, "abbe_number": 9.9, "onset_of_direct_absorption_at_1_per_μm_eV": 2.96, "onset_above_band_gap_eV": 0.04, "onset_of_direct_absorption_at_10_per_μm_eV": 3.42, "direct_absorption_at_589_nm_per_μm": 0, "efficiency_of_an_ideal_solar_cell_0.5_μm_thick_by_direct_absorption_percent": 4.8}, "ground_state": {"method": "r²SCAN+rVV10", "program": "dft", "energy_above_hull_meV_per_atom": 0, "magnetic_order": "none"}, "notes_on_the_results": {"notes": ["Every transition is moved up by 0.63 eV, which makes the least direct gap 2.96 eV, as in HSE06. The band gap in HSE06 is 2.92 eV, and without phonons nothing is absorbed between the two.", "The transition across r²SCAN+rVV10's least direct gap, at a point near k = (0.62, −0.33, 0.07), is weak: its Kane energy 2|p|²/m is 0.16 eV, as a mean over polarisations (0.09 across c and 0.31 along c). The first transition at that point whose mean Kane energy is 1 eV or more lies 0.47 eV higher.", "Up to 10 eV, the mean ε₂, smoothed by 0.1 eV, has peaks of 7.9 at 4.4 eV, 7.9 at 5.7 eV, 7.0 at 7.7 eV and 6.8 at 9.6 eV.", "Sunlight (AM1.5G) offers 2.3 mA/cm² above the band gap of 2.92 eV, of which a film 500 nm thick on a mirror, with no reflection at its front, absorbs 2.0. With only the radiative loss of a perfect absorber with that gap, a film's efficiency would be 4.8%."]}, "run_times": {"this_property": ["HSE06 single point with band energies (9 atoms, 4×4×4 k-mesh, bands at 3 k-points): 29 s on 16 vCPUs (AMD EPYC).", "r²SCAN+rVV10 single point with independent-particle optics (9 atoms, 98 k-points, 81 bands, k·p interpolation between the k-points): 32 s on 4 vCPUs (AMD EPYC).", "r²SCAN+rVV10 single point with independent-particle optics (9 atoms, 98 k-points, 1 k-point for the optics, 21 empty bands): 33 s on 4 vCPUs (AMD EPYC).", "Together these used 12 vCPU-minutes."]}}